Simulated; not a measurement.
{"material": "amorphous Si₆₆Ca₃₄ oxynitride with 52% N", "nominal_atomic_percent": {"Ca": 14.67, "N": 29.56, "O": 27.29, "Si": 28.48}, "how_its_cells_were_made": "The learned potential PET-MAD-S 1.6 cooled 6 melts of about 102 atoms (starting temperature 3500 to 4200 K) at 77 to 92 K/ps, with its pressure corrected to DFT's, to 45% of their starting temperature, and then to 300 K in a few ps. VASP, in r²SCAN+rVV10 without spin, then relaxed each glass's atoms and volume at 0 K. Springs kept the hot anions from pairing. So fast a quench leaves more disorder than a real glass has, and the composition may really crystallise or unmix.", "cell": "Number 4 of 6. One cell's values scatter about the glass's.", "atoms_in_the_cell": {"Ca": 14, "N": 30, "O": 27, "Si": 29}, "structure": {"method": "A learned potential's quench, last relaxed in r²SCAN+rVV10 by our DFT code.", "cubic_cell_side_angstrom": 10.816, "positions_angstrom": {"Ca": [[7.35, 2.2, 4.71], [4.74, 10.08, 4.84], [10.44, 10.39, 0.67], [9.39, 3.55, 0.77], [6.14, 4.86, 0.78], [9.71, 8.41, 7.91], [3.05, 1.05, 10.66], [9.12, 7.33, 1.84], [2.99, 9.31, 8.66], [5.21, 8.61, 1.05], [10.75, 3.36, 6.04], [7.82, 6.19, 5.94], [2.02, 3.84, 2.0], [1.19, 6.77, 10.43]], "N": [[7.1, 4.75, 4.13], [6.22, 9.23, 6.32], [7.56, 7.22, 8.03], [0.19, 9.69, 5.68], [1.17, 4.24, 8.02], [4.7, 7.8, 7.88], [8.7, 10.57, 6.85], [3.25, 1.67, 2.46], [9.55, 0.42, 9.39], [0.74, 7.83, 4.29], [0.46, 1.4, 2.31], [6.75, 1.02, 8.88], [4.39, 3.29, 7.03], [7.28, 2.68, 0.36], [0.55, 1.03, 7.21], [9.83, 1.38, 4.85], [6.87, 9.23, 9.26], [3.18, 1.0, 8.13], [6.04, 6.95, 10.46], [8.49, 0.68, 2.19], [8.71, 8.24, 5.4], [2.05, 10.01, 3.6], [5.25, 5.79, 6.0], [9.11, 3.17, 3.04], [9.84, 5.81, 3.67], [4.56, 3.55, 4.25], [2.03, 5.65, 3.46], [4.78, 2.56, 9.82], [2.98, 5.94, 6.98], [3.34, 7.93, 5.02]], "O": [[3.2, 7.94, 2.31], [3.33, 7.32, 10.14], [4.7, 5.25, 8.85], [0.67, 8.26, 1.35], [7.38, 10.44, 4.35], [7.1, 3.81, 8.81], [9.61, 9.36, 3.15], [6.03, 1.89, 2.64], [2.13, 10.34, 1.27], [8.98, 4.59, 6.89], [0.77, 7.06, 8.15], [4.51, 10.19, 10.07], [2.61, 1.89, 5.55], [0.81, 4.49, 0.05], [1.19, 10.36, 9.56], [9.68, 3.79, 9.35], [4.79, 6.2, 3.39], [2.63, 10.09, 6.26], [5.24, 1.29, 5.45], [8.66, 2.2, 7.5], [6.39, 0.13, 0.65], [0.89, 2.12, 9.76], [7.24, 8.85, 2.19], [8.2, 5.28, 1.67], [4.35, 3.89, 1.63], [0.6, 5.58, 5.83], [8.93, 7.67, 10.41]], "Si": [[0.55, 3.73, 9.43], [4.68, 6.81, 9.39], [1.34, 5.76, 7.31], [1.77, 9.11, 5.06], [4.18, 2.26, 8.34], [9.83, 1.67, 3.18], [6.09, 10.58, 9.87], [8.57, 4.76, 3.22], [0.58, 6.13, 4.23], [4.07, 7.11, 6.36], [7.46, 7.61, 9.7], [2.22, 0.83, 6.77], [8.57, 3.71, 8.13], [7.74, 9.58, 5.77], [10.21, 0.31, 6.07], [7.09, 1.42, 1.43], [6.34, 8.42, 7.76], [8.09, 10.0, 2.92], [0.31, 0.76, 8.93], [4.55, 2.7, 2.69], [10.11, 8.67, 4.62], [3.25, 6.8, 3.59], [1.95, 0.64, 2.63], [4.19, 2.49, 5.51], [8.35, 0.73, 8.25], [5.47, 5.05, 4.4], [4.34, 4.95, 7.28], [1.87, 8.95, 2.2], [6.47, 2.54, 9.7]]}}, "density": {"method": "The volume that VASP's r²SCAN+rVV10 gave after the learned potential's quench.", "known_error": "It was 4% from the measured density (root mean square) in 45 oxide glasses and dense films.", "g_per_cm3": 2.92}, "thermal_conductivity": {"method": "Calculated by the harmonic theory of Allen and Feldman, in r²SCAN+rVV10 without spin, by our plane-wave PAW DFT code. That relaxed the cell's atoms again at its volume, to 0.003 eV/Å, and found its force constants by perturbation theory, at 500 eV and Γ. They were interpolated to 4×4×4 wavevectors, with the long-ranged forces of the Born charges. A mode's diffusivity sums its couplings to the others by the heat flux, and we gave that sum's delta function a Gaussian's standard deviation of 1.4 meV, which is four spacings of the lower half of the modes. The modes have Bose–Einstein statistics, and the structure is frozen at every temperature. Anharmonicity, the long free paths of sound waves, any electrons' heat and a film's interfaces are left out.", "known_error": "It usually reads low, and it failed its check on films. For about 55 bulk oxide glasses at room temperature, it gave a median 0.8 of the measured value, and 0.65 to 1.1 for eight in ten. About a quarter of those were measured as diffusivities, which we multiplied by our own heat capacities. For 19 oxide and nitride films the median was 0.8 too, but that range was 0.5 to 1.6, and it predicted the changes between one laboratory's films no better than assuming none. In–Zn and In–Ga–Zn oxides read 0.45 to 0.75, and no oxide of Hf or Zr could be checked. Other temperatures are nearly unchecked, and the cold values can be much lower still, as Si₃N₄'s was at 100 K.", "at_300_k_w_per_m_k": 0.952, "along_x_y_and_z_at_300_k_w_per_m_k": [0.988, 1.0, 0.869], "by_temperature_w_per_m_k": {"100 K": 0.451, "150 K": 0.648, "200 K": 0.784, "250 K": 0.881, "300 K": 0.952, "400 K": 1.05, "500 K": 1.1, "600 K": 1.14}}, "dielectric_response": {"method": "Perturbation theory in r²SCAN+rVV10 by our DFT code, on a shifted 2×2×2 mesh, with the ions' part from the harmonic modes at Γ. One soft mode can dominate that part in a cell.", "known_error": "These weren't themselves checked against measurements. In 356 oxide cells both constants were a median 2% above those of a method in VASP, whose static constant erred by about 25% against measured oxides. That one was 1.6 to 1.8 times too high for five of nine films with much La or Zr, and only 0.4 to 0.6 of the four highest measured constants, those of Nb₂O₅, SrTa₂O₆, LaLuO₃ and a bismuth borate.", "electronic_dielectric_constant": 3.41, "static_dielectric_constant": 9.96, "mean_born_charges_e": {"Ca": 2.42, "N": -2.34, "O": -1.97, "Si": 3.09}}, "run_times": ["r²SCAN+rVV10 relaxation, perturbation theory with a field and Allen–Feldman sums in our DFT code (100 atoms): 410 s on 16 vCPUs (AMD EPYC)."]}